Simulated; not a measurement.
{"material": "amorphous La₀.₉Zr₀.₁O₁.₁₃N₀.₂₈ on GaN", "family": "amorphous insulators on GaN and silicon carbide", "design": {"channel": "GaN", "host": "La", "guest": "Zr", "share": 0.1, "nitrogen": 0.2}, "what": "one periodic stack of partly crystallised La₀.₉Zr₀.₁O₁.₁₃N₀.₂₈ and GaN(0001), with two interfaces", "formula": "Ga120La37Zr4H18N133O53", "method": "Quenched from the melt with the learned potential PET-MAD, and partly relaxed in r²SCAN with the channel's inner planes held. The barriers use this stack's line-up, HSE06 edges for the channel, and dielectric-dependent PBE0 edges for the vibrating glass. The channel is two mirrored halves, whose backs are capped with hydrogen and face each other across a gap.", "check_against_measurements": {"summary": "Barriers for holes were compared with 18 photoemission values from three groups, mostly of simple oxides on GaN. A change of insulator within one group's values was 0.63 eV off, against 1.03 eV for predicting no change, but among the metal oxides alone it was hardly better than predicting no change. Barriers for electrons failed the same check (1.6 eV off, no better than no change), and oxynitrides, the interface's own dipole and the other properties are unchecked.", "properties": {"barrier for holes": {"bar": "missed, with an error in a change of 0.63 eV, where 0.5 was allowed and predicting no change gives 1.03", "least_change_taken_as_resolved": "0.65 eV"}}, "failed": {"barrier for electrons": "an error in a change of 1.63 eV, against a bar of 0.50 and 1.60 for predicting no change"}}, "known_limit": "Against 12 measured cases on GaN and SiC, ten of this method's conduction edges were within about 0.8 eV, as often high as low. MgO's was about 3 eV too low, and that of an oxide of Al and Ti 1.5 eV too high. So a change in the barrier for electrons between insulators was no better than predicting none.", "caveats": ["By our own rule, a cell is partly crystallised if its cations' strongest Bragg peak is over half a perfect crystal's. Glassy ones have 0.15 to 0.4 of it, and some lie between.", "The hybrid's gaps of these glasses can miss those of real films by about 2 eV either way. Silica's is 9.9 eV against a measured 8.9 (Afanas'ev and Stesmans, 2000), and MgO's barriers on GaN are 2.3 eV for holes and 0.1 for electrons, against a measured 1.2 and 2.8 (Supardan and colleagues, 2019)."], "against_photoemission": "This very pair wasn't compared. In the check's La₂O₃ on GaN, the barrier for holes is 0.97 eV below one group's measured value. Nitrogen moves the valence edge, and this design may miss by another amount.", "quench_ps": 13.8, "partly_crystallised": true, "strongest_bragg_peak_of_the_cations": 0.576, "barriers_ev": {"electrons": 1.037, "holes": -0.552}, "r2scan_gap_at_one_k_point_ev": 0.894, "largest_force_left_ev_angstrom": 0.486, "structure_from_learned_potential": {"lattice_angstrom": [[9.567, 5.524, 0.0], [-9.567, 5.524, 0.0], [0.0, 0.0, 49.459]], "sites_fractional": [["Ga", 0.9786, 0.4782, 0.5669], ["Ga", 0.1618, 0.8283, 0.5682], ["Ga", 0.9998, 0.9995, 0.5699], ["Ga", 0.166, 0.3326, 0.5683], ["Ga", 0.3241, 0.6599, 0.5663], ["Ga", 0.3389, 0.1663, 0.5708], ["Ga", 0.4982, 0.5035, 0.568], ["Ga", 0.6698, 0.8381, 0.5576], ["Ga", 0.5048, 0.9976, 0.5687], ["Ga", 0.6845, 0.331, 0.5672], ["Ga", 0.8275, 0.6593, 0.5658], ["Ga", 0.834, 0.1856, 0.5665], ["N", 0.1533, 0.6562, 0.5558], ["N", 0.3334, 0.9951, 0.556], ["N", 0.1696, 0.1647, 0.5564], ["N", 0.3315, 0.4971, 0.5541], ["N", 0.496, 0.8281, 0.5539], ["N", 0.5089, 0.3363, 0.5574], ["N", 0.6654, 0.6678, 0.5533], ["N", 0.8364, 0.0103, 0.5561], ["N", 0.6596, 0.1586, 0.5521], ["N", 0.8315, 0.5011, 0.5516], ["N", 0.9958, 0.8318, 0.5554], ["N", 0.0062, 0.3319, 0.5521], ["Ga", 0.1636, 0.665, 0.5153], ["Ga", 0.3336, 0.0001, 0.5158], ["Ga", 0.168, 0.167, 0.5161], ["Ga", 0.3326, 0.4989, 0.5148], ["Ga", 0.4968, 0.8333, 0.5137], ["Ga", 0.5014, 0.333, 0.5161], ["Ga", 0.6663, 0.6638, 0.5134], ["Ga", 0.8377, 0.0051, 0.5143], ["Ga", 0.6653, 0.1656, 0.5138], ["Ga", 0.8333, 0.4997, 0.5134], ["Ga", 0.0001, 0.8335, 0.5153], ["Ga", 0.0018, 0.334, 0.5138], ["N", 0.0, 0.5, 0.5018], ["N", 0.1667, 0.8333, 0.5018], ["N", 0.0, 0.0, 0.5018], ["N", 0.1667, 0.3333, 0.5018], ["N", 0.3333, 0.6667, 0.5018], ["N", 0.3333, 0.1667, 0.5018], ["N", 0.5, 0.5, 0.5018], ["N", 0.6667, 0.8333, 0.5018], ["N", 0.5, 0.0, 0.5018], ["N", 0.6667, 0.3333, 0.5018], ["N", 0.8333, 0.6667, 0.5018], ["N", 0.8333, 0.1667, 0.5018], ["Ga", 0.0, 0.5, 0.4623], ["Ga", 0.1667, 0.8333, 0.4623], ["Ga", 0.0, 0.0, 0.4623], ["Ga", 0.1667, 0.3333, 0.4623], ["Ga", 0.3333, 0.6667, 0.4623], ["Ga", 0.3333, 0.1667, 0.4623], ["Ga", 0.5, 0.5, 0.4623], ["Ga", 0.6667, 0.8333, 0.4623], ["Ga", 0.5, 0.0, 0.4623], ["Ga", 0.6667, 0.3333, 0.4623], ["Ga", 0.8333, 0.6667, 0.4623], ["Ga", 0.8333, 0.1667, 0.4623], ["N", 0.1667, 0.6667, 0.4493], ["N", 0.3333, 1.0, 0.4493], ["N", 0.1667, 0.1667, 0.4493], ["N", 0.3333, 0.5, 0.4493], ["N", 0.5, 0.8333, 0.4493], ["N", 0.5, 0.3333, 0.4493], ["N", 0.6667, 0.6667, 0.4493], ["N", 0.8333, 1.0, 0.4493], ["N", 0.6667, 0.1667, 0.4493], ["N", 0.8333, 0.5, 0.4493], ["N", 0.0, 0.8333, 0.4493], ["N", 1.0, 0.3333, 0.4493], ["Ga", 0.1667, 0.6667, 0.4098], ["Ga", 0.3333, 1.0, 0.4098], ["Ga", 0.1667, 0.1667, 0.4098], ["Ga", 0.3333, 0.5, 0.4098], ["Ga", 0.5, 0.8333, 0.4098], ["Ga", 0.5, 0.3333, 0.4098], ["Ga", 0.6667, 0.6667, 0.4098], ["Ga", 0.8333, 1.0, 0.4098], ["Ga", 0.6667, 0.1667, 0.4098], ["Ga", 0.8333, 0.5, 0.4098], ["Ga", 0.0, 0.8333, 0.4098], ["Ga", 1.0, 0.3333, 0.4098], ["N", 0.0, 0.5, 0.3968], ["N", 0.1667, 0.8333, 0.3968], ["N", 0.0, 0.0, 0.3968], ["N", 0.1667, 0.3333, 0.3968], ["N", 0.3333, 0.6667, 0.3968], ["N", 0.3333, 0.1667, 0.3968], ["N", 0.5, 0.5, 0.3968], ["N", 0.6667, 0.8333, 0.3968], ["N", 0.5, 0.0, 0.3968], ["N", 0.6667, 0.3333, 0.3968], ["N", 0.8333, 0.6667, 0.3968], ["N", 0.8333, 0.1667, 0.3968], ["Ga", 0.0, 0.5, 0.3572], ["Ga", 0.1667, 0.8333, 0.3572], ["Ga", 0.0, 0.0, 0.3572], ["Ga", 0.1667, 0.3333, 0.3572], ["Ga", 0.3333, 0.6667, 0.3572], ["Ga", 0.3333, 0.1667, 0.3572], ["Ga", 0.5, 0.5, 0.3572], ["Ga", 0.6667, 0.8333, 0.3572], ["Ga", 0.5, 0.0, 0.3572], ["Ga", 0.6667, 0.3333, 0.3572], ["Ga", 0.8333, 0.6667, 0.3572], ["Ga", 0.8333, 0.1667, 0.3572], ["N", 0.1667, 0.6667, 0.3443], ["N", 0.3333, 1.0, 0.3443], ["N", 0.1667, 0.1667, 0.3443], ["N", 0.3333, 0.5, 0.3443], ["N", 0.5, 0.8333, 0.3443], ["N", 0.5, 0.3333, 0.3443], ["N", 0.6667, 0.6667, 0.3443], ["N", 0.8333, 1.0, 0.3443], ["N", 0.6667, 0.1667, 0.3443], ["N", 0.8333, 0.5, 0.3443], ["N", 0.0, 0.8333, 0.3443], ["N", 1.0, 0.3333, 0.3443], ["H", 0.3333, 1.0, 0.3237], ["H", 0.1667, 0.1667, 0.3237], ["H", 0.3333, 0.5, 0.3237], ["H", 0.5, 0.8333, 0.3237], ["H", 0.6667, 0.6667, 0.3237], ["H", 0.6667, 0.1667, 0.3237], ["H", 0.8333, 0.5, 0.3237], ["H", 0.0, 0.8333, 0.3237], ["H", 1.0, 0.3333, 0.3237], ["Ga", 0.0208, 0.503, 0.0007], ["Ga", 0.168, 0.8339, 0.9968], ["Ga", 0.9972, 0.0029, 0.007], ["Ga", 0.1642, 0.3538, 0.9992], ["Ga", 0.3163, 0.6526, 0.9998], ["Ga", 0.3333, 0.1748, 0.9944], ["Ga", 0.5003, 0.4961, 0.0106], ["Ga", 0.6516, 0.818, 0.9997], ["Ga", 0.4939, 0.0012, 0.9982], ["Ga", 0.672, 0.3334, 0.9988], ["Ga", 0.8373, 0.664, 0.0014], ["Ga", 0.8319, 0.1642, 0.9988], ["N", 0.1675, 0.6766, 0.0149], ["N", 0.3284, 0.006, 0.0106], ["N", 0.1647, 0.1765, 0.0101], ["N", 0.3368, 0.5004, 0.0153], ["N", 0.4881, 0.8282, 0.0115], ["N", 0.5028, 0.3295, 0.0132], ["N", 0.6696, 0.6639, 0.0147], ["N", 0.8226, 0.9909, 0.0121], ["N", 0.6648, 0.1636, 0.0121], ["N", 0.8429, 0.4986, 0.0119], ["N", 0.0022, 0.8367, 0.0124], ["N", 0.9918, 0.3259, 0.0147], ["Ga", 0.1667, 0.6684, 0.0532], ["Ga", 0.3323, 0.0002, 0.0508], ["Ga", 0.1697, 0.1707, 0.0521], ["Ga", 0.3314, 0.5005, 0.0545], ["Ga", 0.4972, 0.8331, 0.0516], ["Ga", 0.5004, 0.329, 0.0532], ["Ga", 0.6694, 0.6691, 0.0542], ["Ga", 0.8302, 0.9997, 0.0529], ["Ga", 0.6664, 0.1659, 0.0518], ["Ga", 0.8349, 0.4985, 0.052], ["Ga", 0.0017, 0.8322, 0.0529], ["Ga", 0.9983, 0.3322, 0.0532], ["N", 0.0, 0.5, 0.0655], ["N", 0.1667, 0.8333, 0.0655], ["N", 0.0, 0.0, 0.0655], ["N", 0.1667, 0.3333, 0.0655], ["N", 0.3333, 0.6667, 0.0655], ["N", 0.3333, 0.1667, 0.0655], ["N", 0.5, 0.5, 0.0655], ["N", 0.6667, 0.8333, 0.0655], ["N", 0.5, 0.0, 0.0655], ["N", 0.6667, 0.3333, 0.0655], ["N", 0.8333, 0.6667, 0.0655], ["N", 0.8333, 0.1667, 0.0655], ["Ga", 0.0, 0.5, 0.105], ["Ga", 0.1667, 0.8333, 0.105], ["Ga", 0.0, 0.0, 0.105], ["Ga", 0.1667, 0.3333, 0.105], ["Ga", 0.3333, 0.6667, 0.105], ["Ga", 0.3333, 0.1667, 0.105], ["Ga", 0.5, 0.5, 0.105], ["Ga", 0.6667, 0.8333, 0.105], ["Ga", 0.5, 0.0, 0.105], ["Ga", 0.6667, 0.3333, 0.105], ["Ga", 0.8333, 0.6667, 0.105], ["Ga", 0.8333, 0.1667, 0.105], ["N", 0.1667, 0.6667, 0.118], ["N", 0.3333, 1.0, 0.118], ["N", 0.1667, 0.1667, 0.118], ["N", 0.3333, 0.5, 0.118], ["N", 0.5, 0.8333, 0.118], ["N", 0.5, 0.3333, 0.118], ["N", 0.6667, 0.6667, 0.118], ["N", 0.8333, 1.0, 0.118], ["N", 0.6667, 0.1667, 0.118], ["N", 0.8333, 0.5, 0.118], ["N", 0.0, 0.8333, 0.118], ["N", 1.0, 0.3333, 0.118], ["Ga", 0.1667, 0.6667, 0.1575], ["Ga", 0.3333, 1.0, 0.1575], ["Ga", 0.1667, 0.1667, 0.1575], ["Ga", 0.3333, 0.5, 0.1575], ["Ga", 0.5, 0.8333, 0.1575], ["Ga", 0.5, 0.3333, 0.1575], ["Ga", 0.6667, 0.6667, 0.1575], ["Ga", 0.8333, 1.0, 0.1575], ["Ga", 0.6667, 0.1667, 0.1575], ["Ga", 0.8333, 0.5, 0.1575], ["Ga", 0.0, 0.8333, 0.1575], ["Ga", 1.0, 0.3333, 0.1575], ["N", 0.0, 0.5, 0.1705], ["N", 0.1667, 0.8333, 0.1705], ["N", 0.0, 0.0, 0.1705], ["N", 0.1667, 0.3333, 0.1705], ["N", 0.3333, 0.6667, 0.1705], ["N", 0.3333, 0.1667, 0.1705], ["N", 0.5, 0.5, 0.1705], ["N", 0.6667, 0.8333, 0.1705], ["N", 0.5, 0.0, 0.1705], ["N", 0.6667, 0.3333, 0.1705], ["N", 0.8333, 0.6667, 0.1705], ["N", 0.8333, 0.1667, 0.1705], ["Ga", 0.0, 0.5, 0.21], ["Ga", 0.1667, 0.8333, 0.21], ["Ga", 0.0, 0.0, 0.21], ["Ga", 0.1667, 0.3333, 0.21], ["Ga", 0.3333, 0.6667, 0.21], ["Ga", 0.3333, 0.1667, 0.21], ["Ga", 0.5, 0.5, 0.21], ["Ga", 0.6667, 0.8333, 0.21], ["Ga", 0.5, 0.0, 0.21], ["Ga", 0.6667, 0.3333, 0.21], ["Ga", 0.8333, 0.6667, 0.21], ["Ga", 0.8333, 0.1667, 0.21], ["N", 0.1667, 0.6667, 0.223], ["N", 0.3333, 1.0, 0.223], ["N", 0.1667, 0.1667, 0.223], ["N", 0.3333, 0.5, 0.223], ["N", 0.5, 0.8333, 0.223], ["N", 0.5, 0.3333, 0.223], ["N", 0.6667, 0.6667, 0.223], ["N", 0.8333, 1.0, 0.223], ["N", 0.6667, 0.1667, 0.223], ["N", 0.8333, 0.5, 0.223], ["N", 0.0, 0.8333, 0.223], ["N", 1.0, 0.3333, 0.223], ["H", 0.3333, 1.0, 0.2436], ["H", 0.1667, 0.1667, 0.2436], ["H", 0.3333, 0.5, 0.2436], ["H", 0.5, 0.8333, 0.2436], ["H", 0.6667, 0.6667, 0.2436], ["H", 0.6667, 0.1667, 0.2436], ["H", 0.8333, 0.5, 0.2436], ["H", 0.0, 0.8333, 0.2436], ["H", 1.0, 0.3333, 0.2436], ["O", 0.9008, 0.6405, 0.7131], ["O", 0.0091, 0.015, 0.9163], ["O", 0.7182, 0.7048, 0.9155], ["O", 0.9849, 0.2039, 0.8549], ["La", 0.9407, 0.7744, 0.63], ["La", 0.4567, 0.296, 0.8721], ["N", 0.17, 0.5038, 0.9741], ["La", 0.4972, 0.3422, 0.7605], ["La", 0.9918, 0.6384, 0.8646], ["O", 0.8948, 0.5907, 0.8114], ["O", 0.3778, 0.0815, 0.9032], ["La", 0.5811, 0.4134, 0.6282], ["O", 0.8203, 0.6582, 0.9649], ["O", 0.4433, 0.7939, 0.9119], ["O", 0.7583, 0.1528, 0.8086], ["O", 0.7168, 0.6065, 0.6584], ["O", 0.6179, 0.9258, 0.8622], ["O", 0.4513, 0.5361, 0.7706], ["La", 0.2119, 0.4729, 0.7596], ["O", 0.5019, 0.0213, 0.9608], ["La", 0.7588, 0.1737, 0.7499], ["N", 0.5026, 0.3653, 0.813], ["O", 0.6166, 0.2411, 0.6519], ["La", 0.1674, 0.1841, 0.6334], ["O", 0.3928, 0.6638, 0.6593], ["O", 0.9816, 0.9807, 0.6072], ["O", 0.199, 0.3166, 0.727], ["N", 0.3501, 0.2226, 0.9576], ["O", 0.8445, 0.4081, 0.8577], ["La", 0.641, 0.9535, 0.9368], ["O", 0.387, 0.1062, 0.7723], ["La", 0.1649, 0.2308, 0.9312], ["O", 0.3817, 0.3144, 0.6606], ["O", 0.8554, 0.1687, 0.9619], ["La", 0.8654, 0.3559, 0.9357], ["N", 0.6003, 0.7027, 0.71], ["O", 0.145, 0.3408, 0.6054], ["O", 0.5117, 0.0239, 0.7153], ["N", 0.354, 0.166, 0.6092], ["N", 0.5536, 0.4055, 0.7115], ["La", 0.738, 0.1569, 0.6326], ["La", 0.3398, 0.903, 0.7498], ["La", 0.0486, 0.9802, 0.7582], ["O", 0.1334, 0.8313, 0.7772], ["N", 0.5332, 0.9931, 0.607], ["La", 0.2653, 0.0074, 0.8133], ["O", 0.2276, 0.4219, 0.8122], ["O", 0.3632, 0.8749, 0.8241], ["O", 0.6173, 0.7237, 0.814], ["O", 0.8734, 0.0306, 0.7437], ["O", 0.8576, 0.7825, 0.8617], ["O", 0.2015, 0.6554, 0.8762], ["La", 0.5759, 0.9224, 0.814], ["O", 0.146, 0.7947, 0.9603], ["O", 0.2304, 0.246, 0.8859], ["La", 0.2146, 0.6485, 0.9286], ["O", 0.3268, 0.6758, 0.6033], ["La", 0.1565, 0.5301, 0.633], ["La", 0.4769, 0.1849, 0.6891], ["N", 0.8342, 0.3297, 0.5939], ["La", 0.5374, 0.7568, 0.6221], ["La", 0.1954, 0.4336, 0.8675], ["O", 0.5017, 0.5394, 0.6046], ["La", 0.0413, 0.0259, 0.8693], ["La", 0.5367, 0.8584, 0.6892], ["La", 0.1136, 0.8477, 0.6873], ["La", 0.7103, 0.347, 0.8159], ["O", 0.0446, 0.6356, 0.6592], ["O", 0.8476, 0.7534, 0.7657], ["La", 0.3818, 0.9103, 0.8742], ["O", 0.9828, 0.3564, 0.7705], ["N", 0.1185, 0.3654, 0.6692], ["La", 0.9936, 0.4807, 0.6971], ["O", 0.2089, 0.983, 0.723], ["O", 0.7947, 0.6145, 0.6021], ["Zr", 0.3535, 0.9893, 0.6215], ["O", 0.1141, 0.4063, 0.9143], ["O", 0.5411, 0.1546, 0.8505], ["N", 0.8521, 0.2493, 0.7074], ["O", 0.1635, 0.8349, 0.6065], ["La", 0.9956, 0.1578, 0.7003], ["O", 0.6057, 0.763, 0.9647], ["La", 0.7534, 0.1752, 0.869], ["La", 0.6211, 0.7242, 0.8757], ["Zr", 0.4951, 0.1812, 0.9351], ["La", 0.6442, 0.7635, 0.7554], ["La", 0.8541, 0.7749, 0.8144], ["O", 0.1652, 0.6281, 0.7339], ["La", 0.9975, 0.2154, 0.8082], ["O", 0.6736, 0.3468, 0.9615], ["O", 0.6757, 0.9446, 0.6539], ["O", 0.1676, 0.9148, 0.8576], ["La", 0.946, 0.5996, 0.7638], ["Zr", 0.446, 0.5096, 0.816], ["O", 0.9842, 0.6097, 0.9134], ["La", 0.6028, 0.5418, 0.9457], ["O", 0.7198, 0.3735, 0.7669], ["O", 0.5518, 0.906, 0.7655], ["N", 0.4374, 0.5141, 0.8587], ["O", 0.5544, 0.3707, 0.9133], ["La", 0.9663, 0.793, 0.9321], ["N", 0.0384, 0.0191, 0.8064], ["O", 0.3305, 0.9668, 0.6618], ["La", 0.3531, 0.4593, 0.6893], ["N", 0.6883, 0.1737, 0.9146], ["O", 0.0379, 0.9823, 0.6673], ["Zr", 0.7042, 0.5952, 0.6991]]}, "structure_after_r2scan": {"lattice_angstrom": [[9.567, 5.524, 0.0], [-9.567, 5.524, 0.0], [0.0, 0.0, 49.459]], "sites_fractional": [["Ga", 0.978, 0.4768, 0.5677], ["Ga", 0.1672, 0.8304, 0.5695], ["Ga", 0.001, 0.998, 0.5701], ["Ga", 0.1659, 0.3316, 0.5685], ["Ga", 0.3273, 0.6599, 0.5668], ["Ga", 0.3383, 0.1646, 0.571], ["Ga", 0.4996, 0.5028, 0.5681], ["Ga", 0.6696, 0.8373, 0.5587], ["Ga", 0.5049, 0.9962, 0.5692], ["Ga", 0.6854, 0.3303, 0.5673], ["Ga", 0.8304, 0.6592, 0.5663], ["Ga", 0.8332, 0.1849, 0.5673], ["N", 0.1554, 0.6564, 0.5564], ["N", 0.335, 0.9956, 0.5555], ["N", 0.1696, 0.1643, 0.5562], ["N", 0.3323, 0.4962, 0.5541], ["N", 0.4967, 0.8276, 0.5537], ["N", 0.5096, 0.3359, 0.5571], ["N", 0.6677, 0.6683, 0.5535], ["N", 0.8368, 0.0092, 0.5562], ["N", 0.6603, 0.1578, 0.5521], ["N", 0.8327, 0.5002, 0.5515], ["N", 0.9994, 0.8313, 0.5556], ["N", 0.0057, 0.3313, 0.5523], ["Ga", 0.1634, 0.6649, 0.5161], ["Ga", 0.3337, 1.0, 0.5161], ["Ga", 0.168, 0.1668, 0.5163], ["Ga", 0.3325, 0.4988, 0.5151], ["Ga", 0.4972, 0.8334, 0.5141], ["Ga", 0.5016, 0.3328, 0.5165], ["Ga", 0.6665, 0.6642, 0.5139], ["Ga", 0.8375, 0.0051, 0.5149], ["Ga", 0.6653, 0.1655, 0.514], ["Ga", 0.8335, 0.4997, 0.5136], ["Ga", 0.0007, 0.8334, 0.5159], ["Ga", 0.0018, 0.3339, 0.5142], ["N", 0.0, 0.5, 0.5018], ["N", 0.1667, 0.8333, 0.5018], ["N", 0.0, 0.0, 0.5018], ["N", 0.1667, 0.3333, 0.5018], ["N", 0.3333, 0.6667, 0.5018], ["N", 0.3333, 0.1667, 0.5018], ["N", 0.5, 0.5, 0.5018], ["N", 0.6667, 0.8333, 0.5018], ["N", 0.5, 0.0, 0.5018], ["N", 0.6667, 0.3333, 0.5018], ["N", 0.8333, 0.6667, 0.5018], ["N", 0.8333, 0.1667, 0.5018], ["Ga", 0.0, 0.5, 0.4623], ["Ga", 0.1667, 0.8333, 0.4623], ["Ga", 0.0, 0.0, 0.4623], ["Ga", 0.1667, 0.3333, 0.4623], ["Ga", 0.3333, 0.6667, 0.4623], ["Ga", 0.3333, 0.1667, 0.4623], ["Ga", 0.5, 0.5, 0.4623], ["Ga", 0.6667, 0.8333, 0.4623], ["Ga", 0.5, 0.0, 0.4623], ["Ga", 0.6667, 0.3333, 0.4623], ["Ga", 0.8333, 0.6667, 0.4623], ["Ga", 0.8333, 0.1667, 0.4623], ["N", 0.1667, 0.6667, 0.4493], ["N", 0.3333, 1.0, 0.4493], ["N", 0.1667, 0.1667, 0.4493], ["N", 0.3333, 0.5, 0.4493], ["N", 0.5, 0.8333, 0.4493], ["N", 0.5, 0.3333, 0.4493], ["N", 0.6667, 0.6667, 0.4493], ["N", 0.8333, 1.0, 0.4493], ["N", 0.6667, 0.1667, 0.4493], ["N", 0.8333, 0.5, 0.4493], ["N", 0.0, 0.8333, 0.4493], ["N", 1.0, 0.3333, 0.4493], ["Ga", 0.1667, 0.6667, 0.4098], ["Ga", 0.3333, 1.0, 0.4098], ["Ga", 0.1667, 0.1667, 0.4098], ["Ga", 0.3333, 0.5, 0.4098], ["Ga", 0.5, 0.8333, 0.4098], ["Ga", 0.5, 0.3333, 0.4098], ["Ga", 0.6667, 0.6667, 0.4098], ["Ga", 0.8333, 1.0, 0.4098], ["Ga", 0.6667, 0.1667, 0.4098], ["Ga", 0.8333, 0.5, 0.4098], ["Ga", 0.0, 0.8333, 0.4098], ["Ga", 1.0, 0.3333, 0.4098], ["N", 0.0, 0.5, 0.3968], ["N", 0.1667, 0.8333, 0.3968], ["N", 0.0, 0.0, 0.3968], ["N", 0.1667, 0.3333, 0.3968], ["N", 0.3333, 0.6667, 0.3968], ["N", 0.3333, 0.1667, 0.3968], ["N", 0.5, 0.5, 0.3968], ["N", 0.6667, 0.8333, 0.3968], ["N", 0.5, 0.0, 0.3968], ["N", 0.6667, 0.3333, 0.3968], ["N", 0.8333, 0.6667, 0.3968], ["N", 0.8333, 0.1667, 0.3968], ["Ga", 0.0, 0.5, 0.3572], ["Ga", 0.1667, 0.8333, 0.3572], ["Ga", 0.0, 0.0, 0.3572], ["Ga", 0.1667, 0.3333, 0.3572], ["Ga", 0.3333, 0.6667, 0.3572], ["Ga", 0.3333, 0.1667, 0.3572], ["Ga", 0.5, 0.5, 0.3572], ["Ga", 0.6667, 0.8333, 0.3572], ["Ga", 0.5, 0.0, 0.3572], ["Ga", 0.6667, 0.3333, 0.3572], ["Ga", 0.8333, 0.6667, 0.3572], ["Ga", 0.8333, 0.1667, 0.3572], ["N", 0.1667, 0.6667, 0.3443], ["N", 0.3333, 1.0, 0.3443], ["N", 0.1667, 0.1667, 0.3443], ["N", 0.3333, 0.5, 0.3443], ["N", 0.5, 0.8333, 0.3443], ["N", 0.5, 0.3333, 0.3443], ["N", 0.6667, 0.6667, 0.3443], ["N", 0.8333, 1.0, 0.3443], ["N", 0.6667, 0.1667, 0.3443], ["N", 0.8333, 0.5, 0.3443], ["N", 0.0, 0.8333, 0.3443], ["N", 1.0, 0.3333, 0.3443], ["H", 0.3333, 1.0, 0.3237], ["H", 0.1667, 0.1667, 0.3237], ["H", 0.3333, 0.5, 0.3237], ["H", 0.5, 0.8333, 0.3237], ["H", 0.6667, 0.6667, 0.3237], ["H", 0.6667, 0.1667, 0.3237], ["H", 0.8333, 0.5, 0.3237], ["H", 0.0, 0.8333, 0.3237], ["H", 1.0, 0.3333, 0.3237], ["Ga", 0.0224, 0.5059, 0.0001], ["Ga", 0.1679, 0.8359, 0.9966], ["Ga", 0.998, 0.005, 0.0064], ["Ga", 0.1653, 0.3569, 0.9986], ["Ga", 0.3185, 0.6554, 0.9993], ["Ga", 0.3347, 0.177, 0.995], ["Ga", 0.5005, 0.4965, 0.0099], ["Ga", 0.6506, 0.8214, 0.0], ["Ga", 0.4955, 0.0052, 0.9982], ["Ga", 0.6739, 0.3357, 0.9989], ["Ga", 0.8375, 0.6669, 0.0008], ["Ga", 0.8329, 0.1671, 0.9986], ["N", 0.1688, 0.6787, 0.0147], ["N", 0.3288, 0.0073, 0.0109], ["N", 0.1653, 0.1784, 0.0106], ["N", 0.3379, 0.5024, 0.0152], ["N", 0.4879, 0.8318, 0.012], ["N", 0.5049, 0.3315, 0.0136], ["N", 0.6692, 0.6658, 0.0144], ["N", 0.8235, 0.9933, 0.0121], ["N", 0.6667, 0.1663, 0.0125], ["N", 0.8447, 0.5024, 0.0117], ["N", 0.0023, 0.8387, 0.0125], ["N", 0.9936, 0.329, 0.0146], ["Ga", 0.1667, 0.6686, 0.0529], ["Ga", 0.3323, 0.0002, 0.0507], ["Ga", 0.1694, 0.1709, 0.0518], ["Ga", 0.3316, 0.5007, 0.0541], ["Ga", 0.4966, 0.8334, 0.0515], ["Ga", 0.5007, 0.3295, 0.0531], ["Ga", 0.6693, 0.669, 0.0537], ["Ga", 0.8303, 0.9998, 0.0526], ["Ga", 0.6666, 0.1662, 0.0517], ["Ga", 0.8354, 0.4993, 0.0516], ["Ga", 0.0018, 0.8326, 0.0526], ["Ga", 0.9986, 0.3326, 0.0529], ["N", 0.0, 0.5, 0.0655], ["N", 0.1667, 0.8333, 0.0655], ["N", 0.0, 0.0, 0.0655], ["N", 0.1667, 0.3333, 0.0655], ["N", 0.3333, 0.6667, 0.0655], ["N", 0.3333, 0.1667, 0.0655], ["N", 0.5, 0.5, 0.0655], ["N", 0.6667, 0.8333, 0.0655], ["N", 0.5, 0.0, 0.0655], ["N", 0.6667, 0.3333, 0.0655], ["N", 0.8333, 0.6667, 0.0655], ["N", 0.8333, 0.1667, 0.0655], ["Ga", 0.0, 0.5, 0.105], ["Ga", 0.1667, 0.8333, 0.105], ["Ga", 0.0, 0.0, 0.105], ["Ga", 0.1667, 0.3333, 0.105], ["Ga", 0.3333, 0.6667, 0.105], ["Ga", 0.3333, 0.1667, 0.105], ["Ga", 0.5, 0.5, 0.105], ["Ga", 0.6667, 0.8333, 0.105], ["Ga", 0.5, 0.0, 0.105], ["Ga", 0.6667, 0.3333, 0.105], ["Ga", 0.8333, 0.6667, 0.105], ["Ga", 0.8333, 0.1667, 0.105], ["N", 0.1667, 0.6667, 0.118], ["N", 0.3333, 1.0, 0.118], ["N", 0.1667, 0.1667, 0.118], ["N", 0.3333, 0.5, 0.118], ["N", 0.5, 0.8333, 0.118], ["N", 0.5, 0.3333, 0.118], ["N", 0.6667, 0.6667, 0.118], ["N", 0.8333, 1.0, 0.118], ["N", 0.6667, 0.1667, 0.118], ["N", 0.8333, 0.5, 0.118], ["N", 0.0, 0.8333, 0.118], ["N", 1.0, 0.3333, 0.118], ["Ga", 0.1667, 0.6667, 0.1575], ["Ga", 0.3333, 1.0, 0.1575], ["Ga", 0.1667, 0.1667, 0.1575], ["Ga", 0.3333, 0.5, 0.1575], ["Ga", 0.5, 0.8333, 0.1575], ["Ga", 0.5, 0.3333, 0.1575], ["Ga", 0.6667, 0.6667, 0.1575], ["Ga", 0.8333, 1.0, 0.1575], ["Ga", 0.6667, 0.1667, 0.1575], ["Ga", 0.8333, 0.5, 0.1575], ["Ga", 0.0, 0.8333, 0.1575], ["Ga", 1.0, 0.3333, 0.1575], ["N", 0.0, 0.5, 0.1705], ["N", 0.1667, 0.8333, 0.1705], ["N", 0.0, 0.0, 0.1705], ["N", 0.1667, 0.3333, 0.1705], ["N", 0.3333, 0.6667, 0.1705], ["N", 0.3333, 0.1667, 0.1705], ["N", 0.5, 0.5, 0.1705], ["N", 0.6667, 0.8333, 0.1705], ["N", 0.5, 0.0, 0.1705], ["N", 0.6667, 0.3333, 0.1705], ["N", 0.8333, 0.6667, 0.1705], ["N", 0.8333, 0.1667, 0.1705], ["Ga", 0.0, 0.5, 0.21], ["Ga", 0.1667, 0.8333, 0.21], ["Ga", 0.0, 0.0, 0.21], ["Ga", 0.1667, 0.3333, 0.21], ["Ga", 0.3333, 0.6667, 0.21], ["Ga", 0.3333, 0.1667, 0.21], ["Ga", 0.5, 0.5, 0.21], ["Ga", 0.6667, 0.8333, 0.21], ["Ga", 0.5, 0.0, 0.21], ["Ga", 0.6667, 0.3333, 0.21], ["Ga", 0.8333, 0.6667, 0.21], ["Ga", 0.8333, 0.1667, 0.21], ["N", 0.1667, 0.6667, 0.223], ["N", 0.3333, 1.0, 0.223], ["N", 0.1667, 0.1667, 0.223], ["N", 0.3333, 0.5, 0.223], ["N", 0.5, 0.8333, 0.223], ["N", 0.5, 0.3333, 0.223], ["N", 0.6667, 0.6667, 0.223], ["N", 0.8333, 1.0, 0.223], ["N", 0.6667, 0.1667, 0.223], ["N", 0.8333, 0.5, 0.223], ["N", 0.0, 0.8333, 0.223], ["N", 1.0, 0.3333, 0.223], ["H", 0.3333, 1.0, 0.2436], ["H", 0.1667, 0.1667, 0.2436], ["H", 0.3333, 0.5, 0.2436], ["H", 0.5, 0.8333, 0.2436], ["H", 0.6667, 0.6667, 0.2436], ["H", 0.6667, 0.1667, 0.2436], ["H", 0.8333, 0.5, 0.2436], ["H", 0.0, 0.8333, 0.2436], ["H", 1.0, 0.3333, 0.2436], ["O", 0.8958, 0.6314, 0.712], ["O", 0.0187, 0.0287, 0.9156], ["O", 0.7153, 0.7375, 0.9166], ["O", 0.9984, 0.2222, 0.8526], ["La", 0.95, 0.7683, 0.6315], ["La", 0.476, 0.3171, 0.8734], ["N", 0.1723, 0.5078, 0.9738], ["La", 0.4784, 0.3513, 0.7569], ["La", 0.9981, 0.6512, 0.8626], ["O", 0.8961, 0.6072, 0.8111], ["O", 0.389, 0.1032, 0.9043], ["La", 0.5746, 0.404, 0.6284], ["O", 0.8187, 0.672, 0.9646], ["O", 0.4319, 0.8163, 0.915], ["O", 0.7774, 0.1764, 0.8102], ["O", 0.7124, 0.6059, 0.6565], ["O", 0.6191, 0.9397, 0.8633], ["O", 0.4709, 0.557, 0.7727], ["La", 0.2421, 0.5202, 0.7584], ["O", 0.5073, 0.0343, 0.9613], ["La", 0.7601, 0.1844, 0.7464], ["N", 0.4907, 0.3588, 0.8137], ["O", 0.5665, 0.1947, 0.648], ["La", 0.1639, 0.1783, 0.6339], ["O", 0.3884, 0.6572, 0.6598], ["O", 0.9818, 0.9774, 0.607], ["O", 0.2245, 0.3506, 0.7302], ["N", 0.3531, 0.2291, 0.9588], ["O", 0.8299, 0.4199, 0.8587], ["La", 0.6443, 0.9591, 0.9358], ["O", 0.3325, 0.1152, 0.7701], ["La", 0.1741, 0.2429, 0.9299], ["O", 0.3779, 0.3166, 0.6603], ["O", 0.8567, 0.1718, 0.962], ["La", 0.8674, 0.3574, 0.9345], ["N", 0.6298, 0.7291, 0.7085], ["O", 0.1402, 0.3348, 0.6053], ["O", 0.5307, 0.0568, 0.7191], ["N", 0.3534, 0.1654, 0.6091], ["N", 0.5526, 0.4155, 0.7099], ["La", 0.7368, 0.1529, 0.6355], ["La", 0.3688, 0.9259, 0.7536], ["La", 0.0811, 0.0021, 0.7572], ["O", 0.1209, 0.8033, 0.7491], ["N", 0.5371, 0.9928, 0.6069], ["La", 0.3163, 0.0875, 0.8164], ["O", 0.2396, 0.4447, 0.813], ["O", 0.3711, 0.9164, 0.8041], ["O", 0.6267, 0.7395, 0.8188], ["O", 0.9041, 0.0664, 0.7458], ["O", 0.8774, 0.7963, 0.8634], ["O", 0.2112, 0.6689, 0.875], ["La", 0.5823, 0.9471, 0.8139], ["O", 0.1414, 0.7986, 0.9603], ["O", 0.2441, 0.2606, 0.8853], ["La", 0.207, 0.6545, 0.9282], ["O", 0.3337, 0.669, 0.6035], ["La", 0.1605, 0.5295, 0.6333], ["La", 0.4552, 0.18, 0.6907], ["N", 0.831, 0.3266, 0.5943], ["La", 0.5424, 0.7522, 0.6248], ["La", 0.206, 0.4465, 0.8667], ["O", 0.5061, 0.5364, 0.6045], ["La", 0.0597, 0.0439, 0.8675], ["La", 0.5099, 0.8509, 0.6925], ["La", 0.1168, 0.8494, 0.6935], ["La", 0.7124, 0.361, 0.8145], ["O", 0.0314, 0.6192, 0.6577], ["O", 0.8568, 0.7773, 0.7677], ["La", 0.3912, 0.9304, 0.877], ["O", 0.0003, 0.4216, 0.7612], ["N", 0.1179, 0.3619, 0.67], ["La", 0.9847, 0.4679, 0.6954], ["O", 0.2306, 0.0512, 0.7158], ["O", 0.8036, 0.6138, 0.602], ["Zr", 0.3746, 0.0053, 0.6253], ["O", 0.1115, 0.4111, 0.9135], ["O", 0.5356, 0.15, 0.8479], ["N", 0.8523, 0.2414, 0.7031], ["O", 0.1814, 0.8436, 0.6075], ["La", 0.0051, 0.16, 0.701], ["O", 0.5928, 0.766, 0.9656], ["La", 0.7679, 0.1905, 0.8674], ["La", 0.6366, 0.7414, 0.8727], ["Zr", 0.5003, 0.1945, 0.937], ["La", 0.6627, 0.7888, 0.7537], ["La", 0.8663, 0.7996, 0.8144], ["O", 0.3323, 0.7101, 0.7288], ["La", 0.0145, 0.2325, 0.8051], ["O", 0.6795, 0.35, 0.962], ["O", 0.6558, 0.9401, 0.6553], ["O", 0.1922, 0.9386, 0.8574], ["La", 0.9205, 0.5968, 0.7611], ["Zr", 0.4541, 0.5198, 0.8165], ["O", 0.9905, 0.6302, 0.9114], ["La", 0.6029, 0.5649, 0.9453], ["O", 0.697, 0.3671, 0.7666], ["O", 0.5942, 0.9473, 0.7673], ["N", 0.4498, 0.5249, 0.8598], ["O", 0.5602, 0.3873, 0.9156], ["La", 0.9643, 0.8045, 0.9305], ["N", 0.0632, 0.0448, 0.8076], ["O", 0.3254, 0.9461, 0.6652], ["La", 0.3563, 0.4667, 0.6896], ["N", 0.6939, 0.1787, 0.9133], ["O", 0.0372, 0.9659, 0.6669], ["Zr", 0.7079, 0.6027, 0.6971]]}, "definitions": "The barrier for holes is the channel's valence edge less the insulator's, and that for electrons is the insulator's conduction edge less the channel's. By our own rule, the glass's valence edge passes over one filled level for every 20 anions, which in oxides usually puts it 0.2 to 0.7 eV under the highest, and with nitrogen can put it further. Its conduction edge passes over up to as many empty levels that are spread over fewer than ten atoms.", "run_times": ["r²SCAN and HSE06 on the channel's crystal (4 atoms): 11 s on 16 vCPUs (Intel Xeon).", "melt, quench and vibrations of the glass with PET-MAD, 6 runs (94 atoms): 1,153 to 1,709 s each on 4 vCPUs (AMD EPYC).", "r²SCAN relaxation of the glass in the DFT code, 6 runs (94 atoms): 310 to 923 s each on 16 vCPUs (Intel Xeon).", "levels of the glass in the DFT code, once with HSE06 and twice with dielectric-dependent PBE0, 6 runs (94 atoms): 392 to 579 s each on 16 vCPUs (Intel Xeon).", "melt and quench of the insulator on the channel with PET-MAD, 10 runs (275 atoms): 778 to 1,650 s each on 16 vCPUs (AMD EPYC, Intel Xeon).", "r²SCAN relaxation of the stack in the DFT code, 10 runs (365 atoms): 653 to 1,180 s each on 16 vCPUs (AMD EPYC, Intel Xeon)."]}